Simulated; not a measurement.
{"formula": "FeGe2", "space_group": "I4/mcm", "property": "relaxed structure and ground state", "method": {"name": "r²SCAN+D3", "program": "dft", "in_general": "The crystal is relaxed with density functional theory in a plane-wave PAW code, using r²SCAN+D3, with spin. That is r²SCAN, a meta-GGA functional, with the D3(BJ) correction for dispersion forces. DFT starts from a learned potential's guess (PET-MAD or PET-OMat) where that lies near the starting structure, and from the starting structure too where the guess goes far. A few collinear magnetic orders are tried wherever a moment survives, and the relaxation keeps the starting symmetry unless such an order lowers it. All this is at 0 K, for perfectly ordered crystals, without zero-point energy, spin–orbit coupling or a Hubbard U. D3 adds an attraction between pairs of atoms, whose strength goes by their elements and their numbers of neighbours. It is used with Becke–Johnson damping and without its three-body term. D4 has one, but its pair terms differ too, since they depend on charges and have other fitted numbers. In the binding between layers, chains or molecules, that difference outweighed the triples in about half of 38 crystals that we compared. For some elements the pairs' strength can change abruptly with the number of neighbours, which put steps of up to 75 meV per atom in the energies of their measured crystals as we scaled the cells. Such steps turned up with Cr, Mn, Fe, Co, Ni, Ge, Mo, Tc, Ru, Pd, In, Sn, W, Re, Tl and Pb, though seldom with some of them.", "caveats": ["In our tests, without D3, r²SCAN made most magnetic metals' net moments too large, a few by over half. A weak moment can be several times too large, and even a large one may not be real.", "r²SCAN puts the magnetic metals Cr, Fe and Co too low in energy beside many of their compounds, so one that has been made can seem unstable, most of all where that element is among its competing phases. In our tests, the formation energies of CoSb, Co₂P, Zr₂Co, HfCo₂, FeGe, FeSi and Cr₃Si lay about 0.1 to 0.2 eV per atom above measured ones, but those of Pt's alloys with Cr or Fe (CrPt₃, FePt, FePt₃ and Fe₃Pt) lay about as far below."]}, "notes": ["r²SCAN puts the magnetic metals Cr, Fe and Co too low in energy beside many of their compounds, so one that has been made can seem unstable, most of all where that element is among its competing phases. In our tests, the formation energies of CoSb, Co₂P, Zr₂Co, HfCo₂, FeGe, FeSi and Cr₃Si lay about 0.1 to 0.2 eV per atom above measured ones, but those of Pt's alloys with Cr or Fe (CrPt₃, FePt, FePt₃ and Fe₃Pt) lay about as far below.", "In our tests, without D3, r²SCAN made most magnetic metals' net moments too large, a few by over half. A weak moment can be several times too large, and even a large one may not be real.", "The dispersion term of r²SCAN+D3 can change abruptly with an atom's number of neighbours. As we scaled measured crystals' cells, this put steps of up to 43 meV per atom in the energies of some with Fe, and of up to 5 meV per atom in the energies of some with Ge. We didn't check this crystal or its elements' references for such a step. One could make its cell and energy wrong."], "structure": {"cell": {"a": 5.868, "c": 4.879}, "sites": [["Fe", "4a", 0, 0, 0.25], ["Ge", "8h", 0.1551, 0.6551, 0]], "relaxed_in": "r²SCAN+D3", "starting_structure": "a calculated one from the Materials Project", "before_relaxation": {"space_group": "I4/mcm", "cell": {"a": 5.919, "c": 4.903}, "sites": [["Fe", "4a", 0, 0, 0.25], ["Ge", "8h", 0.1549, 0.6549, 0]]}}, "values": {"volume_Å3_per_atom": 14.0, "density_g_per_cm3": 7.95, "formation_energy_eV_per_atom": 0.054, "band_gap_eV": 0.0, "magnetic_order": "antiferromagnetic", "net_spin_moment_μB_per_formula_unit": 0.0, "largest_atomic_spin_moment_μB": 2.0}, "notes_on_the_results": {"notes": ["Relaxed FeGe₂: space group I4/mcm, 6 atoms in the primitive cell, 14.00 Å³ per atom, 7.95 g/cm³", "Neighbours: Fe has 2 Fe at 2.44 Å and 8 Ge at 2.53 Å. Ge has 4 Fe at 2.53 Å and 3 Ge (1 at 2.57 and 2 at 2.90 Å).", "Formation energy: 0.054 eV per atom, from ferromagnetic bcc Fe (space group Im-3m) and Ge (space group Fd-3m).", "Magnetism: antiferromagnetic, with no net moment. Spins are parallel out to 2.44 Å, and opposed in all of the Fe–Fe pairs at 4.15 Å and in all at 4.81 Å. The spins form alternating (100) layers, 2.9 Å apart. The moments within atomic spheres, whose radii are about 0.4 of each atom's shortest bond and so grow with it, are Fe ±2.00 μB.", "This is the lowest state found from 16 collinear starts. On the structure relaxed from parallel spins, rougher runs with fewer k-points give the states these energies in meV per Fe, by the share of Fe–Fe pairs that are opposed: this order (none at 2.44 Å and all at 4.15 Å), −69; none at 2.44 Å and 3/4 at 4.15 Å, −60; none at 2.44 Å and half at 4.15 Å, −42; parallel, 0; all at 2.44 Å and all at 4.15 Å, +223. With the full k-points, and relaxed only where that promised a gain, this state lies 67 meV per Fe below parallel spins. Relaxing this order promised next to no gain, so its structure is the one to which the parallel start relaxed. The list leaves out further states, from +29 up.", "Band gap (r²SCAN+D3): none, so it is a metal. Its electrons could fill whole bands, but these overlap the next by at least 0.78 eV. The density of states at the Fermi level, averaged over about 0.1 eV, is 0.16 per eV per atom."]}, "run_times": {"this_calculation": ["r²SCAN+D3 single point, 16 runs: from 4 s (6 atoms, 5×5×5 k-mesh, spin-polarised) to 19 s (6 atoms, 10×10×10 k-mesh, spin-polarised) on 4 vCPUs, summing to 2.4 min.", "r²SCAN+D3 single point, 8 runs (spin-polarised): from 6 s (12 atoms, 180 k-points, light settings) to 21 s (24 atoms, 128 k-points, light settings) on 16 vCPUs, summing to 98 s.", "r²SCAN+D3 relaxation, 5 runs (spin-polarised): from 9 s (6 atoms, 8×8×8 k-mesh, 6 steps) to 16 s (12 atoms, 250 k-points, 6 steps) on 16 vCPUs, summing to 68 s.", "r²SCAN+D3 single point with band energies, 4 runs (12 atoms, 500 k-points, spin-polarised): from 6 s (bands at 6 k-points) to 38 s (bands at 427 k-points) on 16 vCPUs, summing to 65 s.", "s-dftd3, D3 dispersion energies at several volumes (6 atoms): 1 s on 4 vCPUs (Intel Xeon).", "Together these used 71 vCPU-minutes."]}}